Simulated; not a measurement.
{"formula": "CrTe", "space_group": "P6_3/mmc", "property": "relaxed structure and formation energy", "method": {"name": "r²SCAN", "program": "dft", "known_error": "On magnetic metals in our tests, it missed measured formation enthalpies by 0.08 eV per atom and volumes by 2% on average. Its competing phases and elements may have used any of our builds. Put on one zero, their energies agreed within 0.13 meV per atom in nine of ten, but about one magnetic run in fifty ended in another state."}, "notes": ["A learned potential took the relaxation's first steps, and DFT finished it. No distortion of lower symmetry was looked for, except any that an order of spins or orbitals brings, so the crystal may be unstable against one.", "The values with spin–orbit coupling rest on a further run, with no atom moved and the spins started along c. All the others leave it out.", "The hull is built from a list of measured and predicted phases of these elements, in the same method. Most of those were relaxed by a learned potential and then loosely by DFT, which in a few left the potential's cell as it was.", "In our tests the cohesive energies of 22 transition metals missed by 0.4 eV per atom on average, and a compound carries its elements' errors in proportion.", "The states at the Fermi level are averaged over about 0.1 eV.", "The formation energy is relative to antiferromagnetic bcc Cr and trigonal Te.", "The relaxed crystal is itself among the listed phases, one from the Materials Project.", "r²SCAN can give a metal moments that are too large, or that the real one lacks, and can choose the wrong order.", "r²SCAN's large moments on Cr made several metals' volumes over 5% too large in our tests.", "r²SCAN puts the magnetic metals Cr, Fe and Co too low in energy beside many of their compounds, so this crystal's energy above the hull may be too high."], "caution": "Some of these results are doubtful; see the notes after them.", "values": {"formation_energy_eV_per_atom": -0.374, "energy_above_hull_meV_per_atom": 30, "cohesive_energy_eV_per_atom": 3.25, "band_gap_eV": 0.0, "states_at_fermi_level_per_eV_per_atom": 0.38, "unenhanced_sommerfeld_coefficient_mJ_per_K2_per_mol_of_atoms": 0.88, "density_g_per_cm3": 6.28, "volume_Å3_per_atom": 23.75, "magnetic_order": "ferromagnetic", "kind_of_order_is_decided_in_this_method": true, "net_moment_μB_per_formula_unit": 4.0, "formation_energy_with_spin_orbit_eV_per_atom": -0.365, "band_gap_with_spin_orbit_eV": 0.0, "states_at_fermi_level_with_spin_orbit_per_eV_per_atom": 0.38, "dimensions_of_bonding": 3, "is_polar": false, "nearest_neighbours_Å": {"Cr–Te": 2.88}, "neighbours": {"Cr": "6 Te at 2.88 Å and 2 Cr at 3.22 Å [CrTe₆ octahedron]", "Te": "6 Cr at 2.88 Å"}, "lowest_mixture_of_other_formulas": [{"formula": "Cr3Te4", "space_group": "C2/m", "share_of_atoms": 0.875, "formation_energy_eV_per_atom": -0.462, "structure_is_from": "the Materials Project"}, {"formula": "Cr", "share_of_atoms": 0.125}], "energy_above_that_mixture_meV_per_atom": 30}, "measured": ["The measured magnetic order is ferromagnetic, at 2 K, by vibrating-sample magnetometry, on a bulk crystal (Wu et al., Nature Communications, 2021).", "The measured Curie temperature is 340 K, from the magnetisation's temperature dependence, on a single crystal (Shelke et al., Physical Review B, 2025).", "A real order can be non-collinear, or repeat over a longer distance than any of the few arrangements that are calculated.", "Measured: band gap 0 eV (B8_1 (NiAs type), metallic, no gap).", "Measured: saturation moment per atom 1.25 μB (0 K).", "Measured: saturation moment per atom 1.2 μB (hexagonal pyrrhotite structure, 0 K).", "Measured: volume 21.31 Å³/atom (diffraction)."], "structure": {"cell": {"a": 4.127, "c": 6.439}, "sites": [["Cr", "2a", 0, 0, 0], ["Te", "2c", "1/3", "2/3", 0.25]], "relaxed_in": "r²SCAN", "before_relaxation": {"source": "a calculated one from the Open Quantum Materials Database", "space_group": "P6_3/mmc", "cell": {"a": 4.119, "c": 6.225}, "sites": [["Cr", "2a", 0, 0, 0], ["Te", "2c", "1/3", "2/3", 0.25]]}}, "notes_on_the_results": {"notes": ["Through its 6 Te, Cr shares faces with 2 Cr, edges with 6 Cr, and corners with 12 Cr (Cr–Te–Cr 131°).", "Another structure of this formula, one from the Materials Project in space group Fm-3m, lies 16 meV per atom above the crystal.", "The Cr ions lie on a symmetry axis and, by a rough count from the net moment, may have their d level partly filled, and no run started from a Jahn–Teller distortion that alternates from ion to ion. So r²SCAN could have missed a gap that needs such a distortion, or an order of the orbitals or charges."]}, "run_times": {"relaxation_and_ground_state": ["The learned potential PET-OMat, first guess at the structure, which DFT may not use (4 atoms): 7 s on 4 vCPUs (Intel Xeon).", "r²SCAN single point, 8 runs (spin-polarised): from 6 s (4 atoms, 144 k-points) to 19 s (4 atoms, 600 k-points, light settings) on 4 vCPUs, summing to 1.7 min.", "r²SCAN single point, 2 runs (spin-polarised): 9 s (8 atoms, 450 k-points) and 14 s (16 atoms, 216 k-points, light settings) on 16 vCPUs (AMD EPYC).", "r²SCAN relaxation (4 atoms, 486 k-points, spin-polarised, 6 steps): 14 s on 4 vCPUs (AMD EPYC).", "r²SCAN relaxation, 3 runs (spin-polarised): from 10 s (4 atoms, 2,816 k-points, 4 steps) to 30 s (8 atoms, 224 k-points, 7 steps) on 16 vCPUs, summing to 50 s.", "r²SCAN single point with band energies (4 atoms, 2,816 k-points, bands at 188 k-points, spin-polarised): 10 s on 16 vCPUs (AMD EPYC).", "r²SCAN single point with band energies (4 atoms, 2,816 k-points, bands at 8 k-points, spin-polarised): 24 s on 4 vCPUs (AMD EPYC).", "r²SCAN single point with density of states (4 atoms, 1,764 k-points, spin-polarised): 21 s on 4 vCPUs (Intel Xeon).", "r²SCAN+SOC single point with density of states (4 atoms, 1,764 k-points): 14 s on 16 vCPUs (AMD EPYC).", "Together these used 37 vCPU-minutes."]}}